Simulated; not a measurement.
{"formula": "SrS", "space_group": "Fm-3m", "property": "band gap under pressure", "method": {"name": "r²SCAN+rVV10, from cells of slightly less and more volume with the shape and atoms relaxed, at 0 K", "program": "dft", "known_error": "In our tests of r²SCAN on nine mostly stiff crystals without moments, the gap's dE/d ln V was on average 1.0 eV from the measured one and its dE/dP 7 meV per GPa, though a soft crystal's error per GPa can be many times that."}, "notes": ["The remaining notes are on the crystal's structure and ground state.", "The gap in r²SCAN+rVV10 is typically 20 to 30% too narrow, by our tests."], "values": {"gap_slope_with_pressure_meV_per_GPa": -37.5, "gap_slope_with_log_volume_eV": 2.04, "least_direct_gap_slope_with_log_volume_eV": 1.96, "hydrostatic_bulk_modulus_GPa": 54.3}, "measured": ["The measured bulk modulus is 58 GPa (quoted by Varshney et al., Journal of Theoretical and Applied Physics, 2016).", "Crystals usually soften as they warm, so a modulus that is measured at room temperature tends to lie below the true one at 0 K.", "Measured: bulk modulus 58 GPa."], "structure": {"cell": {"a": 6.017}, "sites": [["Sr", "4a", 0, 0, 0], ["S", "4b", 0.5, 0.5, 0.5]], "relaxed_in": "r²SCAN+rVV10", "starting_structure": "a measured one from the Crystallography Open Database"}, "ground_state": {"method": "r²SCAN+rVV10", "program": "dft", "energy_above_hull_meV_per_atom": 0, "band_gap_eV": 2.85, "magnetic_order": "none"}, "notes_on_the_results": {"notes": ["With 2% less and more volume (steps of 0.02 in ln V), and the shape and atoms relaxed, the pressure changes by +1.13 and −1.04 GPa, which is a bulk modulus of 54.3 GPa.", "The r²SCAN+rVV10 gap changes by −42 meV when squeezed and by +39 meV when stretched, so dE/d ln V is 2.04 eV and dE/dP is −37.5 meV per GPa.", "The least direct gap changes by −41 meV when squeezed and by +38 meV when stretched, so its dE/d ln V is 1.96 eV and its dE/dP is −36.0 meV per GPa."]}, "run_times": {"this_property": ["r²SCAN+rVV10 relaxation in a fixed cell, 3 runs (2 atoms, 9×9×9 k-mesh, 1 step): 2 to 3 s each on 4 vCPUs (AMD EPYC), summing to 7 s.", "r²SCAN+rVV10 single point with band energies, 3 runs (2 atoms, 6×6×6 k-mesh, bands at 33 k-points): 1 to 2 s each on 4 vCPUs (AMD EPYC), summing to 4 s.", "Together these used 44 vCPU-seconds."]}}